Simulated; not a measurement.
{"formula": "Sr3SbBO3", "space_group": "P6_3/mmc", "property": "point defect", "of": {"defect": "Sr vacancy", "site": ["Sr", "2b", 0, 0, 0.25]}, "method": {"name": "DD-RSH-CAM supercell at one k-point, with the atoms held where r²SCAN left them after a search in PBEsol, and corrected for its size", "program": "VASP 6.6.1, with our DFT code for the band gap and the permittivities, and pydefect 0.10.1 for the correction"}, "notes": ["The remaining notes are on the crystal's structure and ground state.", "The gap in r²SCAN is typically 20 to 30% too narrow, by our tests.", "With spin–orbit coupling a gap in r²SCAN is usually too narrow, so it needn't be nearer the real one than the gap without."], "caution": "Some of these results are doubtful; see the notes after them.", "structure": {"cell": {"a": 5.344, "c": 13.673}, "sites": [["Sr", "2b", 0, 0, 0.25], ["Sr", "4f", "1/3", "2/3", 0.6112], ["Sb", "2a", 0, 0, 0], ["B", "2c", "1/3", "2/3", 0.25], ["O", "6h", 0.4829, 0.9658, 0.25]], "relaxed_in": "r²SCAN", "starting_structure": "a calculated one, made by putting other elements into a structure from the Materials Project or the Crystallography Open Database and relaxing it with the learned potential PET-OMat"}, "values": {"stable_charges": null, "transition_levels": null}, "ground_state": {"method": "r²SCAN", "program": "our DFT code", "energy_above_hull_meV_per_atom": 0, "magnetic_order": "none"}, "notes_on_the_results": {"notes": ["Charges from +4 to −2 were calculated, in a supercell of 64 atoms whose images lie 10.7 Å apart. There, at one mean-value k-point, away from Γ, VASP relaxed 25 defect structures with PBEsol, and then, with r²SCAN, the best at each charge that the defect held. A relaxation stops, often at its first step in the second functional, once it is predicted to gain under 4 meV more in the first or 8 meV in the second, and that gain is counted. One that runs out of steps may have up to 50 meV left. The size correction (after Kumagai and Oba) uses a static permittivity of 10.4 to 11.3 by axis. Of two sites it is on the one that is lowest at a charge of −2, by 0.07 eV in PBEsol. Its other charges were started only there, and on another site its levels may differ.", "VASP then ran DD-RSH-CAM on three of the defect's structures and on the perfect cell, with the atoms held. Those are the states that were stable in r²SCAN or might become so, and the hybrid hasn't tested any other charge. The valence-band top is the perfect cell's highest level, moved by r²SCAN's step from its k-point to the true top, and the gap of 3.5 eV is DD-RSH-CAM's by our DFT code. These values leave out spin–orbit coupling, which narrows the ground state's gap by 0.15 eV. DD-RSH-CAM's share of exact exchange falls from 100% at short range to 21% at long range, which is the inverse of the crystal's electronic permittivity, and is half way between at 0.4 Å.", "Its levels in DD-RSH-CAM aren't settled, since at a charge of −1 a carrier has a wide orbital, which in so small a cell gains up to 0.3 eV too much by exchange with itself.", "Counting from the valence-band top, the study from r²SCAN's energies, in HSE06's gap of 2.9 eV, has (0/−1) not settled; (−1/−2) at 0.82 eV. That puts (−1/−2) 2.11 eV below HSE06's conduction-band bottom. That study's energy at a charge of −1 isn't plain r²SCAN's, whose self-interaction tends to spread a carrier. The trapped hole's energy is taken from its orbital, as calculated in the same structure without that carrier.", "These further numbers aren't settled. By DD-RSH-CAM's own states, at +1, −1 and −2, (−1/−2) lies 0.85 eV above the valence-band top. The energy of so spread a hole depends on the cell. At its one k-point, the perfect crystal's highest filled level lies 0.05 eV below the valence-band top, and the hole gains up to 0.34 eV by exchange with itself."], "on_the_method": {"known_error": "This sort of defect wasn't checked systematically, but donors' levels deeper than 0.1 eV were 0.4 eV from measured ones on average, and anion vacancies' 0.2 eV."}}, "run_times": {"this_property": ["Our DFT code, r²SCAN DFPT permittivity and Born charges with their ground state (16 atoms, 50 k-points, further k-points of its own for the field's response): 62 s on 4 vCPUs (AMD EPYC).", "Our DFT code, RPA@r²SCAN dielectric matrix at one q-point with its ground state (16 atoms, 4 k-points, 1,411 empty bands, 150 eV screening cutoff): 35 s on 16 vCPUs (AMD EPYC).", "Our DFT code, DD-RSH-CAM single point (16 atoms, 50 k-points): 54 s on 16 vCPUs (AMD EPYC).", "Our DFT code, DD-RSH-CAM's screened stand-in single point with band energies (16 atoms, 50 k-points, bands at 3 k-points): 80 s on 16 vCPUs (Intel Xeon).", "Our DFT code, r²SCAN single point (16 atoms, 50 k-points): 6 s on 4 vCPUs (AMD EPYC 9R45).", "Our DFT code, HSE06 single point with band energies (16 atoms, 50 k-points, bands at 3 k-points): 56 s on 16 vCPUs (AMD EPYC).", "Our DFT code, r²SCAN single point with band energies (16 atoms, 108 k-points, bands at 4 k-points): 11 s on 4 vCPUs (Intel Xeon Platinum 8375C).", "Our DFT code, r²SCAN DFPT Γ-point phonons, permittivity and Born charges with their ground state (16 atoms, 50 k-points, further k-points of its own for the field's response): 5.2 min on 4 vCPUs (Intel Xeon Platinum 8175M).", "pydefect, finite-size charge corrections, 39 runs: 1 to 8 s each on 4 vCPUs (AMD EPYC), summing to 2.0 min.", "Its runs, timed or not, include those on the perfect crystal, and the semilocal search for the defect's structures."]}}